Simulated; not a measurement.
{"formula": "Sr2Ag2AsP", "space_group": "P-6m2", "property": "relaxed structure and formation energy", "method": {"name": "r²SCAN", "program": "dft", "known_error": "On compounds other than oxides and halides in our tests, it missed measured formation enthalpies by 0.06 eV per atom and volumes by 1.6% on average. Its competing phases and elements may have used one too. Put on one zero, their energies agreed within 0.13 meV per atom in nine of ten, but about one magnetic run in fifty ended in another state."}, "notes": ["A learned potential took the relaxation's first steps, and DFT finished it. No distortion of lower symmetry was looked for, except any that an order of spins or orbitals brings, so the crystal may be unstable against one.", "The hull is built from a list of measured and predicted phases of these elements, in the same method. Most of those were relaxed by a learned potential and then loosely by DFT, which in a few left the potential's cell as it was.", "In our tests the cohesive energies of 22 transition metals missed by 0.4 eV per atom on average, and a compound carries its elements' errors in proportion.", "A label such as Ag1 counts that element's sites, in the structure's order.", "Our list of phases has no other structure of this formula, so none was compared."], "caution": "Some of these results are doubtful; see the notes after them.", "values": {"formation_energy_eV_per_atom": -0.901, "energy_above_hull_meV_per_atom": 5, "cohesive_energy_eV_per_atom": 3.5, "band_gap_eV": 0.32, "gap_is_direct": true, "least_direct_gap_eV": 0.32, "density_g_per_cm3": 5.7, "volume_Å3_per_atom": 24.11, "magnetic_order": "none", "dimensions_of_bonding": 3, "is_polar": false, "nearest_neighbours_Å": {"Ag–As": 2.58, "Ag–P": 2.58, "Sr–Ag": 3.3}, "neighbours": {"Sr": "6 Ag (3 at 3.30 and 3 at 3.34 Å), 3 P at 3.30 Å and 3 As at 3.34 Å [SrP₃As₃ octahedron, angles 84 to 95°]", "Ag1": "3 P at 2.58 Å and 6 Sr at 3.30 Å [AgP₃ trigonal plane]", "Ag2": "3 As at 2.58 Å and 6 Sr at 3.34 Å [AgAs₃ trigonal plane]", "As": "3 Ag at 2.58 Å and 6 Sr at 3.34 Å", "P": "3 Ag at 2.58 Å and 6 Sr at 3.30 Å"}, "lowest_mixture_of_other_formulas": [{"formula": "SrAgAs", "space_group": "P6_3/mmc", "share_of_atoms": 0.5, "formation_energy_eV_per_atom": -0.923, "structure_is_from": "the Materials Project"}, {"formula": "SrAgP", "space_group": "P6_3/mmc", "share_of_atoms": 0.5, "formation_energy_eV_per_atom": -0.89, "structure_is_from": "the Materials Project"}], "energy_above_that_mixture_meV_per_atom": 5}, "structure": {"cell": {"a": 4.475, "c": 8.345}, "sites": [["Sr", "2g", 0, 0, 0.2467], ["Ag", "1c", "1/3", "2/3", 0], ["Ag", "1f", "2/3", "1/3", 0.5], ["As", "1d", "1/3", "2/3", 0.5], ["P", "1e", "2/3", "1/3", 0]], "relaxed_in": "r²SCAN", "before_relaxation": {"source": "a calculated one from the Open Quantum Materials Database", "space_group": "P-6m2", "cell": {"a": 4.504, "c": 8.413}, "sites": [["Sr", "2g", 0, 0, 0.2465], ["Ag", "1c", "1/3", "2/3", 0], ["Ag", "1f", "2/3", "1/3", 0.5], ["As", "1d", "1/3", "2/3", 0.5], ["P", "1e", "2/3", "1/3", 0]]}}, "notes_on_the_results": {"notes": ["With a gap as narrow as this crystal's, r²SCAN can put the wrong valley lowest, as it does in Ge.", "Through its 3 As and 3 P, Sr shares faces with 2 Sr, edges with 6 Sr and 6 Ag, and corners with 12 Sr (Sr–P/As–Sr 134°) and 6 Ag. Through its 3 P, Ag1 shares edges with 6 Sr, and corners with 6 Sr and 6 Ag (Ag–P–Ag 120°). Through its 3 As, Ag2 shares edges with 6 Sr, and corners with 6 Sr and 6 Ag (Ag–As–Ag 120°).", "The formation energy is relative to fcc Sr (ferromagnetic in r²SCAN, unlike the real metal; the moments lower that metal by about 8 meV per Sr atom), fcc Ag, black As (not its usual form) and black P (measured enthalpies usually start from red P or else from white P, which lies higher).", "No moments survive from a start with parallel spins.", "The band gap is direct, at Γ.", "In r²SCAN, a gap as narrow as this crystal's is often half the real one, or less."]}, "run_times": {"relaxation_and_ground_state": ["The learned potential PET-MAD, first guess at the structure, which DFT may not use (6 atoms): 12 s on 4 vCPUs (AMD EPYC).", "r²SCAN single point, 5 runs (6 atoms): from 6 s (108 k-points, light settings) to 17 s (600 k-points) on 4 vCPUs (AMD EPYC), summing to 51 s.", "r²SCAN relaxation (6 atoms, 196 k-points, 4 steps): 13 s on 4 vCPUs (AMD EPYC).", "r²SCAN single point with band energies, 2 runs (6 atoms, 196 k-points): 8 s (bands at 3 k-points) and 23 s (bands at 90 k-points) on 4 vCPUs (AMD EPYC).", "Together these used 7.1 vCPU-minutes."]}}